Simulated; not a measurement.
{"formula": "NaNbOBr4", "space_group": "C2", "property": "effective masses", "method": {"name": "r²SCAN+rVV10 without spin–orbit coupling or phonons, as the bare bands' conductivity masses, averaged over each edge's carriers at 300 K", "program": "The DFT code and BoltzTraP2 26.3.1", "known_error": "In our tests against HSE06 with spin–orbit coupling, r²SCAN's mean masses were 8% off for the electrons of 12 semiconductors and 13% off for the holes of nine, which were mostly too light."}, "notes": ["The layers lie in the bc plane.", "A carrier's mass is the harmonic mean over directions.", "The distance to the next band is the least at one k-point, among the states within 0.1 eV of the edge.", "Values are capped at 50 mₑ. A heavier mass is only rough, and the interpolation's noise can make it far too light.", "Coordinates of k are in the reciprocal axes of the conventional cell.", "The remaining notes are on the crystal's structure and ground state.", "The gap of a halide in r²SCAN+rVV10 is typically 25 to 35% too narrow, by our tests."], "structure": {"cell": {"a": 13.298, "b": 3.926, "c": 7.221, "beta": 106.86}, "sites": [["Na", "2a", 0, 0, 0], ["Nb", "2b", 0, 0.4455, 0.5], ["O", "2b", 0, 0.9939, 0.5], ["Br", "4c", 0.1362, 0.5049, 0.3142], ["Br", "4c", 0.1437, 0.5073, 0.8199]], "relaxed_in": "r²SCAN+rVV10", "starting_structure": "a calculated one from the Open Quantum Materials Database"}, "values": {"electron_mass_mₑ": 1.5, "electron_masses_by_direction_mₑ": {"along c": 0.54, "along b": 8.3, "normal to the bc plane": "over 50"}, "electron_mass_within_layers_mₑ": 1.0, "electron_density_of_states_mass_mₑ": 5.3, "effective_density_of_conduction_states_at_300_K_per_cm3": 3e+20, "conduction_bottom_at": "zone-boundary point k = (1, 0, 0)", "distance_to_the_next_conduction_band_eV": 0.55, "hole_mass_mₑ": 2.3, "hole_masses_by_direction_mₑ": {"along c": 0.87, "along b": 13, "normal to the bc plane": 15}, "hole_mass_within_layers_mₑ": 1.6, "hole_density_of_states_mass_mₑ": 8.2, "effective_density_of_valence_states_at_300_K_per_cm3": 5.9e+20, "valence_top_at": "zone-boundary point k = (0.5, 0.5, 0)", "distance_to_the_next_valence_band_eV": 0.04}, "ground_state": {"method": "r²SCAN+rVV10", "program": "dft", "energy_above_hull_meV_per_atom": 23, "magnetic_order": "none"}, "notes_on_the_results": {"notes": ["Electrons, whose edge lies at the zone-boundary point k = (1, 0, 0): 0.54 mₑ along c, 8.33 along b and 51 normal to the bc plane, with a harmonic mean of 1.52. Within the layers the mass runs from 0.54 mₑ along c to 8.33 along b, with a harmonic mean of 1.02. Their density-of-states mass, with all bands and valleys, is 5.26 mₑ. At the edge's own wavevector, the next band lies 0.69 eV higher. Among the states within 0.1 eV of the edge, that vertical distance falls to about 0.55 eV."]}, "run_times": {"this_property": ["r²SCAN+rVV10 single point with band energies, 2 runs (7 atoms, 60 k-points): 13 s (bands at 1 k-point) and 26 s (bands at 86 k-points) on 4 vCPUs (Intel Xeon).", "r²SCAN+rVV10 single point with band energies, 4 runs (7 atoms, 60 k-points): from 8 s (bands at 299 k-points) to 20 s (bands at 259 k-points) on 16 vCPUs (Intel Xeon), summing to 51 s.", "BoltzTraP2, band interpolation and Boltzmann transport (7 atoms, 6 bands, 604 irreducible k-points): 7 s on 4 vCPUs (AMD EPYC).", "Together these used 17 vCPU-minutes."]}}